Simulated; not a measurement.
{"formula": "MnTiTe4", "space_group": "P-3m1", "property": "relaxed structure and formation energy", "method": {"name": "r²SCAN+rVV10", "program": "dft", "known_error": "On layered crystals in our tests, it missed measured formation enthalpies by 0.08 eV per atom and volumes by 1.9% on average. Its competing phases and elements may have used any of our builds. Put on one zero, their energies agreed within 0.13 meV per atom in nine of ten, but about one magnetic run in fifty ended in another state."}, "notes": ["A learned potential took the relaxation's first steps, and DFT finished it. No distortion of lower symmetry was looked for, except any that an order of spins or orbitals brings, so the crystal may be unstable against one.", "The values with spin–orbit coupling rest on a further run, with no atom moved and the spins started along c. All the others leave it out.", "The hull is built from a list of measured and predicted phases of these elements, in the same method. Most of those were relaxed by a learned potential and then loosely by DFT, which in a few left the potential's cell as it was.", "In our tests the cohesive energies of 22 transition metals missed by 0.4 eV per atom on average, and a compound carries its elements' errors in proportion.", "The states at the Fermi level are averaged over about 0.1 eV.", "A label such as Te1 counts that element's sites, in the structure's order.", "Through its 6 Te, Mn shares edges with 6 Mn. Through its 6 Te, Ti shares edges with 6 Ti.", "The formation energy is relative to antiferromagnetic δ-Mn (lower in r²SCAN+rVV10 than its usual form), ω-Ti (lower in r²SCAN+rVV10 than its usual form) and trigonal Te.", "Our list of phases has no other structure of this formula, so none was compared.", "r²SCAN+rVV10 can give a metal moments that are too large, or that the real one lacks, and can choose the wrong order."], "structure": {"cell": {"a": 3.837, "c": 12.757}, "sites": [["Mn", "1a", 0, 0, 0], ["Ti", "1b", 0, 0, 0.5], ["Te", "2d", "1/3", "2/3", 0.1196], ["Te", "2d", "1/3", "2/3", 0.6309]], "relaxed_in": "r²SCAN+rVV10", "before_relaxation": {"source": "a guess, made by putting other elements into another crystal's structure, and relaxing or resizing it with learned potentials", "space_group": "P-3m1", "cell": {"a": 3.846, "c": 13.751}, "sites": [["Mn", "1a", 0, 0, 0], ["Ti", "1b", 0, 0, 0.5], ["Te", "2d", "1/3", "2/3", 0.1126], ["Te", "2d", "1/3", "2/3", 0.6224]]}}, "values": {"formation_energy_eV_per_atom": -0.607, "energy_above_hull_meV_per_atom": 13, "cohesive_energy_eV_per_atom": 3.67, "band_gap_eV": 0.0, "states_at_fermi_level_per_eV_per_atom": 0.52, "unenhanced_sommerfeld_coefficient_mJ_per_K2_per_mol_of_atoms": 1.23, "density_g_per_cm3": 6.26, "volume_Å3_per_atom": 27.11, "magnetic_order": "ferromagnetic", "kind_of_order_is_decided_in_this_method": true, "net_moment_μB_per_formula_unit": 3.09, "formation_energy_with_spin_orbit_eV_per_atom": -0.607, "band_gap_with_spin_orbit_eV": 0.0, "states_at_fermi_level_with_spin_orbit_per_eV_per_atom": 0.53, "dimensions_of_bonding": 2, "is_polar": false, "nearest_neighbours_Å": {"Mn–Te": 2.69, "Ti–Te": 2.77}, "neighbours": {"Mn": "6 Te at 2.69 Å [MnTe₆ octahedron]", "Ti": "6 Te at 2.77 Å [TiTe₆ octahedron]", "Te1": "3 Mn at 2.69 Å", "Te2": "3 Ti at 2.77 Å"}, "shortest_distances_of_other_pairs_Å": {"Mn–Mn": 3.84, "Ti–Ti": 3.84}, "lowest_mixture_of_other_formulas": [{"formula": "MnTe2", "space_group": "P-3m1", "share_of_atoms": 0.5, "formation_energy_eV_per_atom": -0.41, "structure_is_by_analogy": true}, {"formula": "TiTe2", "space_group": "P-3m1", "share_of_atoms": 0.5, "formation_energy_eV_per_atom": -0.831}], "energy_above_that_mixture_meV_per_atom": 13}, "notes_on_the_results": {"notes": ["The strongest bonds, judged by their lengths, form layers, and the shortest contact between those is Te–Te at 3.88 Å.", "The MnTe₂ in the mixture lies 5 meV per atom below a measured form, which is in space group Pa-3 (COD 1011352)."]}, "run_times": {"relaxation_and_ground_state": ["The learned potential PET-OMat, first guess at the structure, which DFT may not use (6 atoms): 8 s on 4 vCPUs (AMD EPYC).", "r²SCAN+rVV10 single point, 11 runs (6 atoms, spin-polarised): from 9 s (98 k-points, light settings) to 13 s (288 k-points, light settings) on 4 vCPUs (AMD EPYC), summing to 2.0 min.", "r²SCAN+rVV10 single point, 9 runs (spin-polarised, light settings): from 7 s (12 atoms, 144 k-points) to 33 s (24 atoms, 72 k-points) on 16 vCPUs (AMD EPYC), summing to 2.2 min.", "r²SCAN+rVV10 relaxation, 5 runs (spin-polarised): from 11 s (6 atoms, 300 k-points, 7 steps) to 35 s (12 atoms, 338 k-points, 6 steps) on 16 vCPUs (AMD EPYC), summing to 1.7 min.", "r²SCAN+rVV10 single point with band energies (6 atoms, 676 k-points, bands at 206 k-points, spin-polarised): 13 s on 16 vCPUs (AMD EPYC).", "r²SCAN+rVV10 single point with density of states (6 atoms, 144 k-points, 1,152-point k-mesh for the density of states, spin-polarised): 9 s on 16 vCPUs (AMD EPYC).", "r²SCAN+rVV10+SOC single point with density of states (6 atoms, 144 k-points, 1,152-point k-mesh for the density of states): 17 s on 16 vCPUs (AMD EPYC).", "Together these used 82 vCPU-minutes."]}}